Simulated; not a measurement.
{"series": "Permittivity and gap: perovskite SrTiO₃ with 4 M for Sr in 8 formula units, with its cations in a quasi-random order, as a (001) film at −3% biaxial strain", "what_changes": "M", "about": "These values are gathered from the members' own records, and the series may have further members that aren't given here. A pair of members is compared in the methods that have both. The methods disagree on it if two put it in opposite orders, each by more than any stated margin, and it's otherwise too close to tell if one is within that margin. Signs are counted likewise. A percentage is null where the mean size is within the margin. Agreement between methods doesn't show that they're right.", "quantities": [{"quantity": "1000 over the static permittivity normal to the film", "methods_and_checks": ["DFT in VASP at 0 K, in small ordered cells, from structures that the learned potential PET-MAD proposed. Each functional has its own relaxations. A ferroelectric cell's permittivity is that of one frozen domain. So a dopant or strain that makes it more polar can lower it here, and yet raise it at room temperature, by bringing the Curie point nearer. No such permittivity has a check against measurements. Of the checks against measurements that bear on such cells, r²SCAN+rVV10 passed 2 and missed 4, as the members' records say. It missed the check of changes with doping and alloying. A doped cell is one arrangement in one shape of cell, either of which can decide the sign of a change. Undoped SrTiO₃ is slightly ferroelectric here in r²SCAN+rVV10 and PBEsol, but not in the LDA, so a change that undoes this can raise its permittivity. The real crystal isn't polar even when cold, because of its ions' quantum motion, which is left out here."], "members": [{"member": "Ba", "note": "As the cell repeats, its added Ba atoms form an endless network of sites under 4 Å apart. By formal charges, its ions' shifts give a polarisation in µC/cm² of 34.1 in r²SCAN+rVV10, 37.3 in PBEsol and 32.9 in the LDA. Its own record lists a doubt.", "r²SCAN+rVV10": 44.4, "PBEsol": 43.5, "LDA": 37.7}, {"member": "Ca", "note": "As the cell repeats, its added Ca atoms form an endless network of sites under 4 Å apart. Its own record lists a doubt."}]}, {"quantity": "1000 over the mean static permittivity", "methods_and_checks": ["DFT in VASP at 0 K, in small ordered cells, from structures that the learned potential PET-MAD proposed. Each functional has its own relaxations. A ferroelectric cell's permittivity is that of one frozen domain. So a dopant or strain that makes it more polar can lower it here, and yet raise it at room temperature, by bringing the Curie point nearer. No such permittivity has a check against measurements. Of the checks against measurements that bear on such cells, r²SCAN+rVV10 passed 2 and missed 4, as the members' records say. It missed the check of changes with doping and alloying. A doped cell is one arrangement in one shape of cell, either of which can decide the sign of a change. Undoped SrTiO₃ is slightly ferroelectric here in r²SCAN+rVV10 and PBEsol, but not in the LDA, so a change that undoes this can raise its permittivity. The real crystal isn't polar even when cold, because of its ions' quantum motion, which is left out here."], "members": [{"member": "Ba", "note": "As the cell repeats, its added Ba atoms form an endless network of sites under 4 Å apart. By formal charges, its ions' shifts give a polarisation in µC/cm² of 34.1 in r²SCAN+rVV10, 37.3 in PBEsol and 32.9 in the LDA. Its own record lists a doubt.", "r²SCAN+rVV10": 20.8, "PBEsol": 20.4, "LDA": 21.7}, {"member": "Ca", "note": "As the cell repeats, its added Ca atoms form an endless network of sites under 4 Å apart. Its own record lists a doubt."}]}, {"quantity": "the permittivity between fields of ±1 MV/cm normal to the film", "methods_and_checks": ["DFT in VASP at 0 K, in small ordered cells, from structures that the learned potential PET-MAD proposed. Each functional has its own relaxations. Of the checks against measurements that bear on such cells, r²SCAN+rVV10 passed none and missed 1, as the members' records say. A doped cell is one arrangement in one shape of cell, either of which can decide the sign of a change."], "members": [{"member": "Ba", "note": "As the cell repeats, its added Ba atoms form an endless network of sites under 4 Å apart. Its own record lists a doubt.", "r²SCAN+rVV10": 22.5, "PBEsol": 23.0, "LDA": 26.7}, {"member": "Ca", "note": "As the cell repeats, its added Ca atoms form an endless network of sites under 4 Å apart. Its own record lists a doubt."}]}, {"quantity": "the gap, in eV", "methods_and_checks": ["DFT in VASP at 0 K, in small ordered cells, from structures that the learned potential PET-MAD proposed. Each functional has its own relaxations, but for the hybrids and any G₀W₀, which are on the r²SCAN+rVV10 structures. Of the checks against measurements that bear on such cells, HSE06 passed 1 and missed none, as the members' records say. A doped cell is one arrangement in one shape of cell, either of which can decide the sign of a change."], "members": [{"member": "Ba", "note": "As the cell repeats, its added Ba atoms form an endless network of sites under 4 Å apart. Its own record lists a doubt.", "r²SCAN+rVV10": 2.34, "PBEsol": 1.94, "LDA": 1.92, "HSE06": 3.48, "dielectric-dependent hybrid": 3.52}, {"member": "Ca", "note": "As the cell repeats, its added Ca atoms form an endless network of sites under 4 Å apart. Its own record lists a doubt.", "r²SCAN+rVV10": 2.62, "PBEsol": 2.18, "LDA": 2.29, "HSE06": 3.81, "dielectric-dependent hybrid": 3.91}], "agreement": {"margin": 0.02, "all methods": {"on_each_member's_sign": {"agree": 2, "disagree": 0}, "on_each_pair's_order": {"agree": 1, "disagree": 0}}, "PBEsol against r²SCAN+rVV10": {"on_each_member's_sign": {"agree": 2, "disagree": 0}, "on_each_pair's_order": {"agree": 1, "disagree": 0}, "mean_difference": -0.42, "mean_absolute_difference_as_percent_of_the_mean_size": 16.9, "mean_absolute_difference_in_changes_between_members_as_percent_of_their_mean_size": 14.3}, "LDA against r²SCAN+rVV10": {"on_each_member's_sign": {"agree": 2, "disagree": 0}, "on_each_pair's_order": {"agree": 1, "disagree": 0}, "mean_difference": -0.375, "mean_absolute_difference_as_percent_of_the_mean_size": 15.1, "mean_absolute_difference_in_changes_between_members_as_percent_of_their_mean_size": 32.1}, "HSE06 against r²SCAN+rVV10": {"on_each_member's_sign": {"agree": 2, "disagree": 0}, "on_each_pair's_order": {"agree": 1, "disagree": 0}, "mean_difference": 1.17, "mean_absolute_difference_as_percent_of_the_mean_size": 47.0, "mean_absolute_difference_in_changes_between_members_as_percent_of_their_mean_size": 17.9}, "dielectric-dependent hybrid against r²SCAN+rVV10": {"on_each_member's_sign": {"agree": 2, "disagree": 0}, "on_each_pair's_order": {"agree": 1, "disagree": 0}, "mean_difference": 1.24, "mean_absolute_difference_as_percent_of_the_mean_size": 49.8, "mean_absolute_difference_in_changes_between_members_as_percent_of_their_mean_size": 39.3}}}]}